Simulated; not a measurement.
{"formula": "K3P7", "space_group": "P4_1", "property": "electric field gradients and quadrupole couplings", "method": {"name": "r²SCAN+rVV10", "program": "dft", "known_error": "In our tests on 74 crystals, 83 quadrupole couplings of various elements lay typically 10% from the measured ones, and within 25% four times in five, though small ones can be far off."}, "notes": ["The gradients are for atoms at rest. Vzz is the tensor's principal value of largest size. A coupling is the size of eQVzz/h, for the isotope's tabulated quadrupole moment Q (Stone, IAEA, INDC(NDS)-0833, 2021). A site's number counts its element's sites in the structure's order.", "The remaining notes are on the crystal's structure and ground state.", "The gap in r²SCAN+rVV10 is typically 20 to 30% too narrow, by our tests."], "caution": "Some of these results are doubtful; see the notes after them.", "structure": {"cell": {"a": 8.404, "c": 15.647}, "sites": [["K", "4a", 0.0364, 0.1587, 0.0063], ["K", "4a", 0.2524, 0.3816, 0.5], ["K", "4a", 0.2624, 0.5861, 0.9046], ["P", "4a", -0.0016, 0.6773, 0.301], ["P", "4a", 0.0273, 0.3548, 0.1872], ["P", "4a", 0.0139, 0.7393, 0.157], ["P", "4a", 0.1031, 0.4465, 0.3108], ["P", "4a", 0.1221, 0.5354, 0.1006], ["P", "4a", 0.218, 0.3504, 0.7165], ["P", "4a", 0.2288, 0.5964, 0.6851]], "relaxed_in": "r²SCAN+rVV10", "starting_structure": "a guess, made by putting other elements into another crystal's structure, and relaxing or resizing it with learned potentials"}, "values": {"sites": {"K1": {"Vzz_1e21_V_per_m2": 0.99, "asymmetry": 0.31, "Vzz_axis": "at 86° to its shortest bond (to P)", "isotope": "39K", "quadrupole_coupling_size_MHz": 1.44, "highest_NQR_line_MHz": 0.73}, "K2": {"Vzz_1e21_V_per_m2": 1.49, "asymmetry": 0.54, "Vzz_axis": "at 86° to its shortest bond (to P)", "isotope": "39K", "quadrupole_coupling_size_MHz": 2.17, "highest_NQR_line_MHz": 1.14}, "K3": {"Vzz_1e21_V_per_m2": 0.8, "asymmetry": 0.77, "Vzz_axis": "at right angles to c", "isotope": "39K", "quadrupole_coupling_size_MHz": 1.17, "highest_NQR_line_MHz": 0.641}, "P1": {"Vzz_1e21_V_per_m2": -7.32, "asymmetry": 0.77}, "P2": {"Vzz_1e21_V_per_m2": -9.42, "asymmetry": 0.07}, "P3": {"Vzz_1e21_V_per_m2": -7.22, "asymmetry": 0.87}, "P4": {"Vzz_1e21_V_per_m2": 10.1, "asymmetry": 0.8}, "P5": {"Vzz_1e21_V_per_m2": 9.83, "asymmetry": 0.84}, "P6": {"Vzz_1e21_V_per_m2": -7.42, "asymmetry": 0.71}, "P7": {"Vzz_1e21_V_per_m2": 10.3, "asymmetry": 0.86}}}, "ground_state": {"method": "r²SCAN+rVV10", "program": "dft", "energy_above_hull_meV_per_atom": 0, "magnetic_order": "none"}, "notes_on_the_results": {"notes": ["Where the asymmetry is near 1, Vzz's sign and axis say little.", "The remaining notes are on the crystal's structure and ground state.", "Learned potentials relaxed some other structures of this formula and put them higher, and DFT didn't calculate them, so one may still be lower."]}, "run_times": {"this_property": ["r²SCAN+rVV10 single point with electric field gradients (40 atoms, 75 k-points): 68 s on 16 vCPUs (Intel Xeon)."]}}